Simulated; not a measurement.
{"formula": "Y3(BO3)S3", "space_group": "P-1", "property": "electric field gradients and quadrupole couplings", "method": {"name": "r²SCAN", "program": "dft", "known_error": "In our tests on 74 crystals, 83 quadrupole couplings of various elements lay typically 10% from the measured ones, and within 25% four times in five, though small ones can be far off."}, "notes": ["The gradients are for atoms at rest. Vzz is the tensor's principal value of largest size. A coupling is the size of eQVzz/h, for the isotope's tabulated quadrupole moment Q (Stone, IAEA, INDC(NDS)-0833, 2021). A site's number counts its element's sites in the structure's order.", "The remaining notes are on the crystal's structure and ground state.", "The gap in r²SCAN is typically 20 to 30% too narrow, by our tests."], "caution": "Some of these results are doubtful; see the notes after them.", "structure": {"cell": {"a": 3.924, "b": 7.533, "c": 11.094, "alpha": 91.28, "beta": 91.25, "gamma": 90.41}, "sites": [["Y", "2i", 0.2307, 0.1287, 0.1784], ["Y", "2i", 0.2269, 0.7364, 0.5064], ["Y", "2i", 0.2633, 0.64, 0.1483], ["B", "2i", 0.3912, 0.0616, 0.6466], ["O", "2i", 0.2655, 0.1333, 0.5424], ["O", "2i", 0.277, 0.9006, 0.6865], ["O", "2i", 0.3182, 0.8625, 0.3021], ["S", "2i", 0.2376, 0.1257, 0.9178], ["S", "2i", 0.2511, 0.4425, 0.3601], ["S", "2i", 0.2528, 0.6164, 0.8954]], "relaxed_in": "r²SCAN", "starting_structure": "a guess, made by putting other elements into another crystal's structure, and relaxing or resizing it with learned potentials"}, "values": {"sites": {"Y1": {"Vzz_1e21_V_per_m2": 4.85, "asymmetry": 0.76}, "Y2": {"Vzz_1e21_V_per_m2": -5.05, "asymmetry": 0.92}, "Y3": {"Vzz_1e21_V_per_m2": -3.4, "asymmetry": 0.86}, "B": {"Vzz_1e21_V_per_m2": 2.75, "asymmetry": 0.03, "Vzz_axis": "at 86° to its shortest bond (to O)", "isotope": "11B", "quadrupole_coupling_size_MHz": 2.7, "highest_NQR_line_MHz": 1.35}, "O1": {"Vzz_1e21_V_per_m2": -4.92, "asymmetry": 0.85, "isotope": "17O", "quadrupole_coupling_size_MHz": 3.05, "highest_NQR_line_MHz": 0.826}, "O2": {"Vzz_1e21_V_per_m2": 4.29, "asymmetry": 0.96, "isotope": "17O", "quadrupole_coupling_size_MHz": 2.66, "highest_NQR_line_MHz": 0.707}, "O3": {"Vzz_1e21_V_per_m2": 4.24, "asymmetry": 0.58, "isotope": "17O", "quadrupole_coupling_size_MHz": 2.62, "highest_NQR_line_MHz": 0.744}, "S1": {"Vzz_1e21_V_per_m2": -1.98, "asymmetry": 0.48, "isotope": "33S", "quadrupole_coupling_size_MHz": 3.32, "highest_NQR_line_MHz": 1.72}, "S2": {"Vzz_1e21_V_per_m2": 1.47, "asymmetry": 0.7, "isotope": "33S", "quadrupole_coupling_size_MHz": 2.47, "highest_NQR_line_MHz": 1.33}, "S3": {"Vzz_1e21_V_per_m2": -3.26, "asymmetry": 0.31, "isotope": "33S", "quadrupole_coupling_size_MHz": 5.47, "highest_NQR_line_MHz": 2.78}}}, "ground_state": {"method": "r²SCAN", "program": "dft", "energy_above_hull_meV_per_atom": 15, "magnetic_order": "none"}, "notes_on_the_results": {"notes": ["By Löwdin's projections, B's p orbital along the axis of Vzz holds 0.53 electrons, and the two across it 0.65 each on average. These counts move charge from anions to cations, so they compare only between sites with like neighbours, and to about 0.03 electron. In our tests an imbalance of under 0.2 electron followed the gradient poorly.", "Where the asymmetry is near 1, Vzz's sign and axis say little."]}, "run_times": {"this_property": ["r²SCAN single point with electric field gradients (20 atoms, 120 k-points): 11 s on 16 vCPUs (AMD EPYC).", "r²SCAN single point (20 atoms, 120 k-points): 15 s on 16 vCPUs (AMD EPYC).", "Together these used 6.9 vCPU-minutes."]}}